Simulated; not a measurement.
{"material": "amorphous Hf₀.₈Si₀.₂O₂ on SiGe", "family": "amorphous insulators on silicon, germanium and other cubic channels", "design": {"channel": "SiGe", "host": "Hf", "guest": "Si", "share": 0.2, "nitrogen": 0}, "what": "one cell of amorphous Hf₀.₈Si₀.₂O₂", "formula": "Hf28O70Si7", "method": "Quenched from the melt with the learned potential PET-MAD, which also gave the vibrations, and relaxed with its cell in r²SCAN (our DFT code). The gap with vibrations is from one snapshot, so its difference from the gap at rest is noisy. A gap is at Γ. It passes over one filled level for every 20 anions, and up to as many empty ones that are spread over fewer than ten atoms. The optical permittivity is from r²SCAN in VASP.", "check_against_measurements": {"summary": "This method failed its check, against internal photoemission from one group on 12 channels and photoemission from seven groups on silicon. Between channels, a change in the insulator's conduction edge over the channel's valence edge was 0.68 eV off (root mean square), where 0.5 was allowed and predicting no change gives 0.70. A change of insulator was 0.69 eV off for electrons, against 0.64, and 0.87 for holes, against 0.92. Without silica, both were about twice as far off as predicting no change. Against internal photoemission, the conduction edges of insulators other than silica lay 0.5 eV too low on silicon, on average, and 0.5 eV too high on germanium. Barriers for holes were 0.7 eV too high on average, and Al₂O₃'s and HfO₂'s on silicon 0.9 to 2.3 eV too high. Nine of the alloy channels weren't compared, SiGe among them. The channel's gap, which the barrier for electrons subtracts, is unchecked, as are the density, the permittivity and the bonds.", "properties": {}}, "caveats": ["By our own rule, a cell is partly crystallised if its cations' strongest Bragg peak is over half a perfect crystal's. Glassy ones have 0.15 to 0.4 of it, and some lie between.", "The hybrid's gaps of these glasses can miss those of real films by about 2 eV either way. Silica's is 9.9 eV against a measured 8.9 (Afanas'ev and Stesmans, 2000)."], "quench_ps": 13.8, "partly_crystallised": false, "density_g_cm3": 6.925, "optical_permittivity_zz": 3.405, "gap_ev": {"r2scan": 4.617, "hse06": 5.696, "dielectric_dependent_pbe0": 6.869, "dielectric_dependent_pbe0_with_vibrations": 6.538}, "cations": {"Hf": {"anions_around": 6.071, "median_bond_angstrom": 2.092}, "Si": {"anions_around": 4.0, "median_bond_angstrom": 1.62}}, "largest_force_left_ev_angstrom": 0.028, "structure_from_learned_potential": {"lattice_angstrom": [[11.621, 0.0, 0.0], [0.0, 11.621, 0.0], [0.0, 0.0, 11.621]], "sites_fractional": [["O", 0.262, 0.9444, 0.3551], ["Hf", 0.1135, 0.112, 0.7047], ["Hf", 0.0744, 0.5751, 0.9773], ["O", 0.2157, 0.6056, 0.6997], ["Hf", 0.1132, 0.7736, 0.7508], ["O", 0.161, 0.2405, 0.1081], ["O", 0.2749, 0.7775, 0.8319], ["Hf", 0.5585, 0.4096, 0.1923], ["O", 0.7617, 0.1875, 0.0363], ["O", 0.4271, 0.4814, 0.5529], ["Hf", 0.7757, 0.5773, 0.084], ["O", 0.2427, 0.8839, 0.5795], ["O", 0.939, 0.6401, 0.0729], ["Hf", 0.8434, 0.5221, 0.4051], ["O", 0.6511, 0.0492, 0.8852], ["O", 0.1477, 0.2553, 0.3383], ["O", 0.3751, 0.2702, 0.4205], ["O", 0.9451, 0.2712, 0.9303], ["O", 0.5039, 0.6845, 0.6774], ["Hf", 0.1106, 0.303, 0.9509], ["O", 0.3176, 0.1071, 0.2301], ["O", 0.5694, 0.3642, 0.0228], ["Hf", 0.3739, 0.6403, 0.7711], ["O", 0.4514, 0.7175, 0.3253], ["O", 0.9512, 0.0708, 0.677], ["O", 0.6681, 0.5785, 0.9338], ["O", 0.2931, 0.3283, 0.7261], ["Si", 0.2054, 0.8534, 0.4452], ["O", 0.7321, 0.9474, 0.7008], ["O", 0.8876, 0.9095, 0.1578], ["O", 0.8614, 0.8927, 0.4857], ["Hf", 0.917, 0.8152, 0.0279], ["Si", 0.3775, 0.3407, 0.8344], ["Si", 0.7233, 0.9402, 0.8434], ["O", 0.0628, 0.2961, 0.663], ["O", 0.1826, 0.4187, 0.5084], ["O", 0.6111, 0.8636, 0.5022], ["O", 0.9069, 0.1841, 0.4739], ["Si", 0.342, 0.9826, 0.6242], ["O", 0.2778, 0.0634, 0.7131], ["Hf", 0.3027, 0.7706, 0.0104], ["O", 0.0935, 0.8297, 0.0067], ["O", 0.3044, 0.314, 0.9506], ["O", 0.4373, 0.6758, 0.9295], ["O", 0.2257, 0.6196, 0.019], ["O", 0.1417, 0.1537, 0.8714], ["Hf", 0.2843, 0.1315, 0.4041], ["Hf", 0.0538, 0.2779, 0.4876], ["O", 0.2821, 0.7703, 0.1962], ["O", 0.5278, 0.4844, 0.3532], ["Hf", 0.3431, 0.4337, 0.4153], ["Hf", 0.83, 0.0335, 0.5725], ["O", 0.9125, 0.2182, 0.2275], ["O", 0.3984, 0.3556, 0.2033], ["Hf", 0.135, 0.9929, 0.9604], ["Si", 0.9621, 0.7929, 0.4902], ["O", 0.0081, 0.7726, 0.6193], ["Hf", 0.1736, 0.4348, 0.6806], ["O", 0.25, 0.725, 0.4202], ["O", 0.6344, 0.8276, 0.8509], ["Hf", 0.5835, 0.7368, 0.9987], ["Si", 0.317, 0.6844, 0.3039], ["O", 0.1126, 0.4492, 0.8542], ["O", 0.4988, 0.272, 0.8267], ["O", 0.2919, 0.5497, 0.2943], ["Hf", 0.5932, 0.1918, 0.9549], ["Hf", 0.8664, 0.0764, 0.1311], ["O", 0.017, 0.6808, 0.8515], ["O", 0.642, 0.4641, 0.6909], ["Hf", 0.5831, 0.8342, 0.6612], ["O", 0.8423, 0.9206, 0.9102], ["O", 0.7425, 0.3821, 0.4622], ["Hf", 0.6086, 0.6585, 0.3148], ["Hf", 0.6534, 0.9473, 0.3572], ["O", 0.466, 0.8314, 0.0821], ["Hf", 0.045, 0.3238, 0.2197], ["Hf", 0.3387, 0.2306, 0.112], ["Hf", 0.7684, 0.2168, 0.363], ["O", 0.7494, 0.7488, 0.0487], ["O", 0.0991, 0.9421, 0.7952], ["O", 0.5101, 0.9784, 0.2829], ["O", 0.9714, 0.4041, 0.367], ["Hf", 0.5996, 0.4712, 0.5291], ["O", 0.772, 0.5499, 0.258], ["O", 0.0151, 0.0628, 0.0511], ["Hf", 0.3685, 0.9376, 0.2054], ["O", 0.6875, 0.6059, 0.4695], ["O", 0.0685, 0.855, 0.423], ["O", 0.7548, 0.0663, 0.2672], ["O", 0.4471, 0.9205, 0.6896], ["Hf", 0.6071, 0.4425, 0.853], ["O", 0.5943, 0.5943, 0.1451], ["O", 0.3867, 0.0509, 0.5139], ["O", 0.4258, 0.4753, 0.8284], ["O", 0.6885, 0.7999, 0.2829], ["O", 0.151, 0.1363, 0.5253], ["O", 0.2825, 0.9537, 0.0429], ["O", 0.0579, 0.429, 0.0803], ["Si", 0.8184, 0.301, 0.9691], ["O", 0.7249, 0.3115, 0.8649], ["O", 0.6983, 0.0989, 0.4737], ["O", 0.6593, 0.2952, 0.256], ["O", 0.9238, 0.6684, 0.4393], ["O", 0.8159, 0.4163, 0.0459], ["O", 0.4664, 0.1388, 0.0479]]}, "structure_after_r2scan": {"lattice_angstrom": [[11.523, 0.027, 0.523], [0.027, 11.309, 0.052], [0.523, 0.052, 11.643]], "sites_fractional": [["O", 0.2751, 0.9482, 0.3465], ["Hf", 0.1006, 0.1016, 0.715], ["Hf", 0.0788, 0.5678, 0.9729], ["O", 0.2186, 0.5939, 0.7105], ["Hf", 0.129, 0.7727, 0.7354], ["O", 0.1999, 0.316, 0.1335], ["O", 0.2842, 0.7726, 0.8207], ["Hf", 0.5756, 0.4191, 0.2035], ["O", 0.7353, 0.1825, 0.0614], ["O", 0.4078, 0.4755, 0.5715], ["Hf", 0.7711, 0.5974, 0.0925], ["O", 0.2383, 0.8743, 0.5745], ["O", 0.9347, 0.6487, 0.0564], ["Hf", 0.8369, 0.538, 0.4138], ["O", 0.6694, 0.0218, 0.8915], ["O", 0.14, 0.2511, 0.3506], ["O", 0.3726, 0.269, 0.4334], ["O", 0.9269, 0.2622, 0.9894], ["O", 0.5136, 0.656, 0.6583], ["Hf", 0.1153, 0.2885, 0.986], ["O", 0.3206, 0.1293, 0.2288], ["O", 0.5333, 0.3403, 0.0397], ["Hf", 0.3768, 0.6246, 0.7719], ["O", 0.4451, 0.7234, 0.3219], ["O", 0.938, 0.0659, 0.6818], ["O", 0.6679, 0.5676, 0.9417], ["O", 0.3069, 0.2931, 0.7219], ["Si", 0.2059, 0.859, 0.4375], ["O", 0.7001, 0.9533, 0.675], ["O", 0.9339, 0.9669, 0.0329], ["O", 0.8581, 0.8917, 0.4964], ["Hf", 0.9241, 0.8056, 0.9563], ["Si", 0.382, 0.307, 0.8293], ["Si", 0.7165, 0.9154, 0.8101], ["O", 0.0649, 0.2925, 0.679], ["O", 0.1842, 0.4163, 0.516], ["O", 0.5958, 0.8397, 0.4599], ["O", 0.8982, 0.1969, 0.4873], ["Si", 0.3392, 0.9724, 0.6177], ["O", 0.2666, 0.0421, 0.7175], ["Hf", 0.2906, 0.7725, 0.0058], ["O", 0.1074, 0.8128, 0.0059], ["O", 0.3045, 0.2703, 0.947], ["O", 0.4406, 0.6619, 0.9228], ["O", 0.2298, 0.6062, 0.0105], ["O", 0.1153, 0.1486, 0.8784], ["Hf", 0.2808, 0.1334, 0.4046], ["Hf", 0.0515, 0.2832, 0.5051], ["O", 0.2877, 0.77, 0.1857], ["O", 0.5342, 0.4986, 0.37], ["Hf", 0.353, 0.436, 0.4135], ["Hf", 0.8277, 0.0437, 0.5694], ["O", 0.9082, 0.2569, 0.2411], ["O", 0.4145, 0.3674, 0.2357], ["Hf", 0.1159, 0.9945, 0.9819], ["Si", 0.9677, 0.7998, 0.4948], ["O", 0.0168, 0.7707, 0.6171], ["Hf", 0.1944, 0.4155, 0.6861], ["O", 0.2332, 0.7232, 0.411], ["O", 0.6225, 0.8055, 0.82], ["Hf", 0.5804, 0.734, 0.9832], ["Si", 0.3146, 0.6858, 0.2949], ["O", 0.1203, 0.4254, 0.8668], ["O", 0.5111, 0.2477, 0.8306], ["O", 0.2902, 0.5468, 0.2923], ["Hf", 0.5942, 0.1627, 0.9592], ["Hf", 0.8915, 0.1162, 0.1226], ["O", 0.0205, 0.6825, 0.8466], ["O", 0.6368, 0.4506, 0.7038], ["Hf", 0.5861, 0.8158, 0.6261], ["O", 0.8438, 0.8681, 0.8245], ["O", 0.7319, 0.3935, 0.4697], ["Hf", 0.609, 0.6852, 0.3324], ["Hf", 0.6595, 0.9608, 0.335], ["O", 0.4645, 0.8452, 0.0548], ["Hf", 0.0525, 0.3511, 0.2432], ["Hf", 0.3656, 0.2587, 0.1167], ["Hf", 0.7691, 0.2329, 0.3729], ["O", 0.7515, 0.7631, 0.0183], ["O", 0.0821, 0.9284, 0.8137], ["O", 0.5244, 0.9898, 0.256], ["O", 0.9771, 0.4234, 0.3921], ["Hf", 0.5833, 0.4921, 0.5538], ["O", 0.7737, 0.5678, 0.2677], ["O", 0.0693, 0.1315, 0.0976], ["Hf", 0.3815, 0.9617, 0.1783], ["O", 0.686, 0.6269, 0.4874], ["O", 0.0693, 0.879, 0.4242], ["O", 0.7951, 0.063, 0.2625], ["O", 0.4441, 0.8958, 0.6653], ["Hf", 0.5973, 0.4334, 0.8676], ["O", 0.5958, 0.611, 0.1568], ["O", 0.385, 0.0471, 0.5078], ["O", 0.4158, 0.4505, 0.834], ["O", 0.7053, 0.8106, 0.2576], ["O", 0.1443, 0.1313, 0.5355], ["O", 0.2693, 0.9604, 0.0397], ["O", 0.0322, 0.4352, 0.0887], ["Si", 0.7938, 0.3048, 0.002], ["O", 0.7256, 0.3115, 0.8862], ["O", 0.6949, 0.0946, 0.4645], ["O", 0.6512, 0.2904, 0.2747], ["O", 0.9314, 0.6777, 0.4383], ["O", 0.7616, 0.4173, 0.0836], ["O", 0.463, 0.1065, 0.0568]]}, "run_times": ["r²SCAN and HSE06 on the channel's crystal in our DFT code (8 atoms): 40 s on 16 vCPUs (AMD EPYC).", "melt, quench and vibrations of the glass with PET-MAD, 6 runs (105 atoms): 2,193 to 2,435 s each on 4 vCPUs (AMD EPYC).", "r²SCAN relaxation of the glass in our DFT code, 6 runs (105 atoms): 224 to 977 s each on 16 vCPUs (AMD EPYC, Intel Xeon).", "levels of the glass in our DFT code, once with HSE06 and twice with dielectric-dependent PBE0, 6 runs (105 atoms): 405 to 776 s each on 16 vCPUs (AMD EPYC, Intel Xeon).", "melt and quench of the insulator on the channel with PET-MAD, 10 runs (224 atoms): 517 to 1,326 s each on 16 vCPUs (AMD EPYC, Intel Xeon).", "r²SCAN relaxation of the stack in our DFT code, 10 runs (224 atoms): 191 to 578 s each on 16 vCPUs (AMD EPYC, Intel Xeon)."]}